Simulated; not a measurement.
{"subject": "Diffusion of S in place of Si, with one Si vacancy, along the coincidence interface of Si-terminated CoSi2(111) with bcc Ta(110)", "series": ["Vacancies, alone or with a guest, diffusing along the coincidence interface of Si-terminated CoSi2(111) with bcc Ta(110), in which the moving element changes", "Diffusion of S in place of Si, with one Si vacancy, along interfaces of CoSi2 (fluorite), in which the liner or cap changes"], "method": "Plane-wave PAW r²SCAN, at a cutoff of 510 eV, with no spin–orbit coupling, zero-point energy, tunnelling or entropy. The periodic cell has 184 sites and one defect, 9.9 Å from its images. Its size is fixed, as are the atoms at its second interface, 12.5 Å away through the CoSi2 and 9.2 Å on the other side. The perfect crystal's cell has 96 sites, and meshes that are about as dense. A learned potential proposed the defect's forms and the hops between them, some of several atoms at once, from 4.5 Å into the CoSi2, where heights are negative, to 1.0 Å beyond the interface. The guest wasn't tried on the sites of the Ta or inside that, where it may lie lower. An optimiser of ours then relaxed on r²SCAN's forces the forms that might be lowest, and the forms and saddles of the lowest routes, aiming at 0.03 eV/Å, on 4 k-points and with a Gaussian smearing of 0.25 eV. Those runs had no spin. It passed by those of the host's hops that the potential, corrected by the case's DFT results, put about 0.3 eV or more under their route's top. Hops in which atoms pass from site to site in a ring round the cell, or that take an antisite about half its width from the rest of the defect, were left out. Each relaxed hop was traced from end to end, in steps that move no atom by more than about 1 Å, so a short one may have no points but its ends and its top. No frequencies were calculated. Each energy is a single point on 23 k-points, with a search for lower electronic states, extrapolated from a smearing of 0.15 eV. There the program solves a few k-points and interpolates to the rest, and the search's trials take a coarser mesh. The other methods are such single points on r²SCAN's deciding structures, on 23 k-points, scaled to their own volume of CoSi2: PBEsol (390 eV, lengths × 0.9993) and RPBE (390 eV, lengths × 1.0144). Lengths, charges and moments are r²SCAN's. A route is a chain of hops that carries S on without end, at least partly along the named direction, and its migration barrier is its highest point over that defect's lowest form. A guest and its vacancy or extra atom travel together, within about half the cell's width, so routes on which they part are left out. Of the host's atoms only Si was sent from site to site, so forms and routes with antisites weren't sought, though any that turned up count. They could raise or lower the barrier. Each migration barrier counts from the lowest state in its own cell, so where the interface binds the mover it can have a higher one than the crystal and still carry more.", "known_errors": "In random cases without a gap, a second search, twice as hard and on another potential, changed the easiest direction's value by 0.03 eV on average (2% of the mean value), and by over 0.1 eV in 4 of 32, and the other direction's by 0.02 eV on average (1% of the mean value), and by over 0.1 eV in 3 of 32. In tests, mostly of metals' grain boundaries, a new search in a cell of about twice the area changed the easiest direction's value by 0.15 eV on average (8% of the mean value), and by over 0.1 eV in 7 of 12, and the other direction's by 0.13 eV on average (6% of the mean value), and by over 0.1 eV in 3 of 11. One ordered boundary or interface at 0 K isn't a real one, which is more disordered and has many routes. ", "lab_check": "This sort missed its lab check, of activation energies along wires' interfaces. Differences between liners or caps were off by 0.39 eV, or 128% of their measured size. Real liners and caps are often amorphous, and ours are crystals.", "clean_interface": {"method": "r²SCAN", "surface_cells_of_wire_and_partner": [5, 8], "angle_between_their_shortest_lattice_vectors_deg": 24.7, "wire_strain_percent": 0, "partner_principal_strains_percent": [0.5, -1.5], "wire_thickness_A": 12.5, "partner_thickness_A": 9.2, "wire_atoms_in_a_full_layer": 30, "wire_atoms_added_at_the_interface": 0, "wires_outer_layers": [{"atoms": 30, "spacing_from_the_partners_first_layer_A": 2.74}], "pairs_across_the_interface": {"Co-Ta": {"shortest_A": 2.75, "within_3.55_A": {"pairs_per_nm2": 21.3, "mean_A": 3.1}}, "Si-Ta": {"shortest_A": 2.46, "within_3.37_A": {"pairs_per_nm2": 26.2, "mean_A": 2.78}}}, "a_layer_of_the_wire": "It has 3 planes, over which its values are means. The outermost plane is 2.08 Å from the partner's first layer.", "work_of_separation_J_m2": 3.91, "work_of_parting_one_layer_within_the_wire_J_m2": 3.05, "found_by": "learned potentials' searches over translations and the number of the wire's formula units, with the lowest forms relaxed in r²SCAN. The orientation and termination were chosen, and the interface was kept sharp."}, "doubts": ["Some of these results are doubtful; see the notes after them."], "in_the_perfect_crystal": [{"defect": "S in place of Si, with one Si vacancy", "searched": {"PET-MAD": {"starts": 97, "forms": 7, "paths": 15}, "r²SCAN": {"forms": 2, "paths": 2}}, "forms": [{"form": "A", "S": {"neighbours_A": {"Co": [2.19, 2.19, 2.21, 2.21], "Si": [2.73, 2.73, 2.73, 2.73, 2.81]}, "next_atom_beyond_those_A": 3.69, "Voronoi_volume_A3": 13.9, "from_the_nearest_Si_site_A": 0.05, "Bader_charge_e": -0.68}, "emptiest_Si_site_before_it_was_emptied": {"neighbours_A": {"Co": [2.3, 2.3, 2.3, 2.3], "Si": [2.66, 2.66, 2.66, 2.66, 2.66, 2.66]}, "next_atom_beyond_those_A": 3.76, "Voronoi_volume_A3": 13.5}, "nearest_atom_to_that_site_now_A": 2.16, "S_to_that_A": 2.61, "over_the_lowest_form_eV": {"r²SCAN": 0.0}}], "main_hops": [{"hop": 1, "between_forms": ["A", "one that isn't listed"], "atoms_that_move_A": [["Si", 2.75]], "Si_at_the_top": {"neighbours_A": {"Co": [2.13, 2.15]}, "next_atom_beyond_those_A": 2.55, "Voronoi_volume_A3": 15.5, "Bader_charge_e": 0.75}, "top_over_the_lowest_form_eV": {"r²SCAN": 2.04}}, {"hop": 2, "between_forms": ["A", "A"], "atoms_that_move_A": [["S", 2.56]], "S_at_the_top": {"neighbours_A": {"Co": [2.11, 2.11]}, "next_atom_beyond_those_A": 2.46, "Voronoi_volume_A3": 15.0, "Bader_charge_e": -0.64}, "top_over_its_two_ends_eV": {"r²SCAN": [2.08, 2.08]}, "top_over_the_lowest_form_eV": {"r²SCAN": 2.08}}], "lowest_route_in_any_direction": {"hops_in_a_repeat": 6, "repeat_A": 3.76, "highest_hop": 2, "migration_barrier_eV": {"r²SCAN": 2.08, "PBEsol": 1.86, "RPBE": 1.73}}}], "at_the_interface": [{"defect": "S in place of Si, with one Si vacancy", "searched": {"PET-MAD": {"starts": 694, "forms": 348, "paths": 241}, "r²SCAN": {"forms": 24, "paths": 8}}, "forms": [{"form": "A", "S": {"height_A": -0.44, "neighbours_A": {"Co": [2.19, 2.2], "Ta": [2.39, 2.39, 2.61, 2.7], "Si": [2.5]}, "next_atom_beyond_those_A": 3.11, "Voronoi_volume_A3": 13.3, "from_the_nearest_Si_site_A": 0.99, "Bader_charge_e": -1.21}, "emptiest_Si_site_before_it_was_emptied": {"height_A": -1.15, "neighbours_A": {"Co": [2.19, 2.3, 2.32], "Si": [2.45, 2.52], "Ta": [2.46]}, "next_atom_beyond_those_A": 2.84, "Voronoi_volume_A3": 13.8}, "nearest_atom_to_that_site_now_A": 0.9, "S_to_that_A": 4.91, "host_atoms_well_off_their_sites": 1, "over_the_lowest_form_eV": {"r²SCAN": 0.0}}, {"form": "B", "S": {"height_A": -0.45, "neighbours_A": {"Co": [2.14, 2.19], "Ta": [2.37, 2.4, 2.55], "Si": [2.54]}, "next_atom_beyond_those_A": 2.86, "Voronoi_volume_A3": 13.3, "from_the_nearest_Si_site_A": 0.91, "Bader_charge_e": -1.17}, "emptiest_Si_site_before_it_was_emptied": {"height_A": -1.15, "neighbours_A": {"Co": [2.19, 2.3, 2.32], "Si": [2.45, 2.52], "Ta": [2.46]}, "next_atom_beyond_those_A": 2.84, "Voronoi_volume_A3": 13.8}, "nearest_atom_to_that_site_now_A": 0.82, "S_to_that_A": 4.03, "host_atoms_well_off_their_sites": 1, "over_the_lowest_form_eV": {"r²SCAN": 0.0}}, {"form": "C", "S": {"height_A": -0.49, "neighbours_A": {"Co": [2.14, 2.24], "Ta": [2.38, 2.41, 2.51], "Si": [2.47]}, "next_atom_beyond_those_A": 2.9, "Voronoi_volume_A3": 13.3, "from_the_nearest_Si_site_A": 0.8, "Bader_charge_e": -1.21}, "emptiest_Si_site_before_it_was_emptied": {"height_A": -1.15, "neighbours_A": {"Co": [2.19, 2.3, 2.32], "Si": [2.45, 2.52], "Ta": [2.46]}, "next_atom_beyond_those_A": 2.84, "Voronoi_volume_A3": 13.8}, "nearest_atom_to_that_site_now_A": 0.85, "S_to_that_A": 3.48, "host_atoms_well_off_their_sites": 1, "over_the_lowest_form_eV": {"r²SCAN": 0.02}}, {"form": "D", "S": {"height_A": -0.48, "neighbours_A": {"Co": [2.15, 2.2], "Ta": [2.39, 2.39, 2.55, 2.78], "Si": [2.47]}, "next_atom_beyond_those_A": 3.11, "Voronoi_volume_A3": 13.1, "from_the_nearest_Si_site_A": 0.95, "Bader_charge_e": -1.22}, "emptiest_Si_site_before_it_was_emptied": {"height_A": -1.12, "neighbours_A": {"Co": [2.17, 2.28, 2.3], "Ta": [2.46, 2.83], "Si": [2.49, 2.54, 2.77]}, "next_atom_beyond_those_A": 3.18, "Voronoi_volume_A3": 13.6}, "nearest_atom_to_that_site_now_A": 0.86, "S_to_that_A": 3.33, "host_atoms_well_off_their_sites": 1, "over_the_lowest_form_eV": {"r²SCAN": 0.22}}, {"form": "E", "S": {"height_A": -1.1, "neighbours_A": {"Co": [2.1, 2.17, 2.19], "Ta": [2.32]}, "next_atom_beyond_those_A": 2.63, "Voronoi_volume_A3": 13.2, "from_the_nearest_Si_site_A": 0.09, "Bader_charge_e": -0.92}, "emptiest_Si_site_before_it_was_emptied": {"height_A": -0.99, "neighbours_A": {"Co": [2.23, 2.24, 2.33], "Si": [2.53, 2.61, 2.63], "Ta": [2.56, 2.63, 2.85]}, "next_atom_beyond_those_A": 3.63, "Voronoi_volume_A3": 13.1}, "nearest_atom_to_that_site_now_A": 2.15, "S_to_that_A": 3.87, "over_the_lowest_form_eV": {"r²SCAN": 1.18}}], "main_hops": [{"hop": 1, "between_forms": ["D", "E"], "atoms_that_move_A": [["S", 3.24], ["Co", 1.26]], "S_at_the_top": {"height_A": -0.6, "neighbours_A": {"Co": [2.01, 2.26, 2.48], "Ta": [2.27, 2.53, 2.67], "Si": [2.3]}, "next_atom_beyond_those_A": 3.33, "Voronoi_volume_A3": 12.4, "Bader_charge_e": -1.28}, "top_over_its_two_ends_eV": {"r²SCAN": [2.34, 1.39]}, "top_over_the_lowest_form_eV": {"r²SCAN": 2.56}}], "lowest_route_along_[-101]": {"hops_in_a_repeat": 22, "repeat_A": {"[-101]": 1.88, "[1-21]": 9.76}, "highest_hop": 1, "migration_barrier_eV": {"r²SCAN": 2.56, "PBEsol": 2.45, "RPBE": 2.3}}, "lowest_route_along_[1-21]": {"hops_in_a_repeat": 22, "repeat_A": {"[-101]": 1.88, "[1-21]": 9.76}, "highest_hop": 1, "migration_barrier_eV": {"r²SCAN": 2.56, "PBEsol": 2.45, "RPBE": 2.3}}}], "result": {"in the perfect crystal": {"migration_barrier_eV": {"r²SCAN": 2.08, "PBEsol": 1.86, "RPBE": 1.73}}, "along [-101]": {"migration_barrier_eV": {"r²SCAN": 2.56, "PBEsol": 2.45, "RPBE": 2.3}}, "along [1-21]": {"migration_barrier_eV": {"r²SCAN": 2.56, "PBEsol": 2.45, "RPBE": 2.3}}, "segregation_energy_eV_negative_if_bound": {"r²SCAN": -1.64, "PBEsol": -1.74, "RPBE": -1.46}, "easiest_top_over_the_lowest_state_in_the_perfect_crystal_eV": {"r²SCAN": 0.92, "PBEsol": 0.71, "RPBE": 0.83}, "easiest_direction_less_the_perfect_crystal_eV": {"r²SCAN": 0.48, "PBEsol": 0.59, "RPBE": 0.57}, "agreement": "The methods agree on the sign. In r²SCAN, PBEsol and RPBE the migration barrier is higher along the interface. They span 0.11 eV, or 19% of the largest.", "with_the_segregation_energy_counted": {"about": "That difference plus the segregation energy is the change in the activation energy of the flux that this defect carries, while it's dilute and in equilibrium with the perfect crystal. A strongly bound one soon fills its sites, and then gains less. Another defect may carry more.", "easiest_direction_less_the_perfect_crystal_eV": {"r²SCAN": -1.16, "PBEsol": -1.15, "RPBE": -0.89}, "agreement": "The methods agree on the sign. In r²SCAN, PBEsol and RPBE that flux has a lower activation energy along the interface. They span 0.27 eV, or 23% of the largest."}, "log10_rates": {"about": "The common logarithm of (kT/h) exp(−E/kT), per second, with that migration barrier as E. The prefactor is assumed, and entropies and correlation are left out, so it may be off by a few powers of ten. It's for a defect that is already there.", "at_100_C": {"easiest direction": {"r²SCAN": -21.7, "PBEsol": -20.2, "RPBE": -18.2, "spread": 3.5}, "perfect crystal": {"r²SCAN": -15.2, "PBEsol": -12.2, "RPBE": -10.5, "spread": 4.7}}, "at_400_C": {"easiest direction": {"r²SCAN": -6.0, "PBEsol": -5.2, "RPBE": -4.1, "spread": 1.9}, "perfect crystal": {"r²SCAN": -2.4, "PBEsol": -0.8, "RPBE": 0.2, "spread": 2.6}}}}, "structures": {"of": "S in place of Si, with one Si vacancy, at the interface, relaxed in r²SCAN", "cell_A": [[-7.5171, 6.51, 0.0], [-11.2757, -6.51, 0.0], [-0.9638, 0.3663, 21.6601]], "interface_at_z_A": 10.83, "symbols": "Co Co Co Co Co Ta Ta Ta Ta Ta Ta Ta Ta Co Co Co Co Co Ta Ta Ta Ta Ta Ta Ta Ta Si Si Si Si Si Si Si Si Si Si Si Si Si Si Si Si Si Si Si Si Co Co Co Co Co Co Co Co Co Co Co Co Co Co Co Ta Ta Ta Ta Ta Ta Ta Ta Ta Ta Ta Ta Ta Ta Ta Ta Ta Ta Ta Ta Ta Ta Ta Ta Co Co Co Co Co Co Co Co Co Co Co Co Co Co Co Ta Ta Ta Ta Ta Ta Ta Ta Ta Ta Ta Ta Ta Ta Ta Ta Ta Ta Ta Ta Ta Ta Ta Ta Si Si Si Si Si Si Si Si Si Si Si Si Si Si Si Si Si Si Si Si Si Si Si Si Si Si Si Si Si Si Si Si Si Si Si Si Si Si Si Si Si Si Si Si Si Si Si Si Si Si Si Si Si Si Si Si Si Si S", "lowest_form_A": [[-8.58, -0.28, 0.44], [-11.56, 3.22, 21.52], [-5.88, 0.07, 21.33], [-7.77, 3.37, 21.39], [-2.26, 0.11, 21.43], [-8.97, 5.89, 18.9], [-4.03, 0.5, 18.8], [-11.76, 4.23, 18.9], [-6.56, 1.83, 18.96], [-6.92, -0.99, 18.93], [-9.18, 2.94, 18.95], [-9.56, 0.11, 18.99], [-6.44, 4.7, 18.82], [-2.95, 2.98, 0.44], [-5.92, 6.47, 21.52], [-0.24, 3.32, 21.33], [-2.13, 6.62, 21.39], [3.38, 3.36, 21.43], [-3.33, 9.15, 18.9], [1.61, 3.76, 18.8], [-6.12, 7.49, 18.9], [-0.92, 5.08, 18.96], [-1.29, 2.26, 18.93], [-3.55, 6.2, 18.95], [-3.92, 3.37, 18.99], [-0.8, 7.95, 18.82], [-7.97, 1.09, 20.92], [-9.78, 4.45, 20.94], [-4.09, 1.45, 21.07], [-5.64, 4.23, 21.1], [-5.9, -2.24, 20.91], [-8.7, 1.96, 0.83], [-3.13, -1.37, 0.68], [-5.03, 1.87, 0.8], [-6.89, 5.12, 0.7], [-6.68, -1.42, 0.64], [-2.33, 4.35, 20.92], [-4.14, 7.7, 20.94], [1.55, 4.7, 21.07], [0.0, 7.49, 21.1], [-0.26, 1.02, 20.91], [-3.06, 5.22, 0.83], [2.51, 1.88, 0.68], [0.61, 5.12, 0.8], [-1.25, 8.37, 0.7], [-1.04, 1.84, 0.64], [-6.97, -1.27, 2.87], [-8.83, 1.98, 3.11], [-3.2, -1.33, 2.97], [-5.14, 1.89, 3.06], [-6.97, 5.19, 2.96], [-5.14, -2.41, 6.08], [-6.95, 0.82, 6.21], [-8.86, 4.11, 6.16], [-3.22, 0.85, 6.12], [-5.11, 4.1, 6.13], [-10.84, 3.23, 9.29], [-4.44, -0.71, 9.52], [-6.84, 2.89, 9.37], [-1.58, -0.29, 9.42], [-8.87, -0.19, 9.37], [-13.19, 3.52, 11.76], [-2.77, 1.33, 11.73], [-10.42, 5.04, 11.64], [-5.29, 2.78, 11.9], [-5.4, -0.16, 11.96], [-7.96, 3.8, 11.85], [-7.98, 0.93, 11.83], [-10.66, 2.21, 11.83], [-11.79, 4.27, 14.15], [-6.87, -1.05, 14.23], [-8.99, 5.87, 14.09], [-9.43, 0.18, 14.24], [-4.03, 0.61, 14.21], [-6.42, 4.64, 14.25], [-6.64, 1.81, 14.22], [-9.24, 3.02, 14.22], [-10.38, 5.07, 16.5], [-5.47, -0.24, 16.53], [-13.19, 3.45, 16.53], [-8.04, 0.98, 16.59], [-2.62, 1.4, 16.51], [-10.62, 2.22, 16.54], [-5.23, 2.62, 16.56], [-7.82, 3.82, 16.53], [-1.34, 1.97, 2.9], [-3.18, 5.24, 3.12], [2.44, 1.91, 2.95], [0.49, 5.15, 3.07], [-1.34, 8.45, 2.99], [0.5, 0.81, 6.04], [-1.33, 4.05, 6.23], [-3.23, 7.36, 6.2], [2.49, 4.14, 6.03], [0.53, 7.38, 6.18], [-5.26, 6.34, 9.3], [0.32, 3.04, 8.67], [-1.34, 6.28, 9.35], [4.16, 3.06, 9.37], [-3.36, 3.02, 9.4], [-7.58, 6.7, 11.63], [2.97, 4.63, 11.8], [-4.64, 8.33, 11.95], [0.44, 5.92, 11.95], [0.32, 3.03, 11.74], [-2.12, 7.06, 11.88], [-2.29, 4.13, 11.83], [-4.8, 5.54, 12.05], [-6.17, 7.48, 14.15], [-1.22, 2.19, 14.13], [-3.3, 9.15, 14.23], [-3.79, 3.42, 14.24], [1.61, 3.82, 14.19], [-0.74, 7.91, 14.22], [-0.97, 5.03, 14.23], [-3.52, 6.28, 14.31], [-4.75, 8.31, 16.53], [0.17, 3.0, 16.51], [-7.57, 6.68, 16.49], [-2.4, 4.23, 16.58], [3.02, 4.64, 16.54], [-4.98, 5.46, 16.57], [0.42, 5.85, 16.56], [-2.16, 7.08, 16.56], [-5.03, -0.24, 2.18], [-6.94, 3.02, 2.24], [-1.32, -0.25, 2.18], [-8.95, -0.19, 2.57], [-10.7, 2.99, 2.23], [-6.97, 0.86, 3.9], [-8.84, 4.14, 3.84], [-3.21, 0.82, 3.81], [-5.13, 4.13, 3.84], [-5.1, -2.4, 3.76], [-3.22, -1.34, 5.3], [-5.11, 1.92, 5.36], [-6.99, 5.16, 5.3], [-6.95, -1.3, 5.23], [-8.85, 1.94, 5.4], [-5.04, -0.28, 6.93], [-6.99, 3.04, 6.95], [-1.37, -0.26, 6.91], [-8.88, -0.23, 6.9], [-10.76, 3.05, 6.91], [-8.89, 4.18, 8.44], [-3.18, 0.86, 8.38], [-5.08, 4.09, 8.34], [-5.2, -2.47, 8.34], [-7.1, 0.86, 8.4], [-5.05, 1.44, 9.81], [-6.74, -1.15, 9.9], [-8.96, 2.12, 9.8], [0.6, 3.01, 2.19], [-1.3, 6.28, 2.24], [4.33, 3.01, 2.18], [-3.3, 3.06, 2.58], [-5.05, 6.24, 2.23], [-1.34, 4.1, 3.9], [-3.2, 7.39, 3.85], [2.46, 4.08, 3.76], [0.51, 7.4, 3.87], [0.54, 0.84, 3.74], [2.45, 1.9, 5.27], [0.52, 5.22, 5.36], [-1.36, 8.44, 5.33], [-1.36, 1.91, 5.26], [-3.21, 5.2, 5.41], [0.65, 2.99, 6.54], [-1.35, 6.28, 6.95], [4.27, 3.02, 6.91], [-3.25, 3.0, 6.93], [-5.16, 6.29, 6.92], [-3.31, 7.41, 8.47], [2.39, 4.15, 8.29], [0.52, 7.41, 8.46], [0.35, 0.73, 8.38], [-1.58, 4.18, 8.46], [2.04, 2.11, 9.66], [0.54, 4.96, 9.68], [-1.33, 8.46, 9.81], [-1.27, 2.02, 9.82], [-3.33, 5.34, 9.86], [-6.34, 4.77, 10.39]], "top_of_the_easiest_route_A": [[-8.58, -0.28, 0.44], [-11.56, 3.22, 21.52], [-5.88, 0.07, 21.33], [-7.77, 3.37, 21.39], [-2.26, 0.11, 21.43], [-8.97, 5.89, 18.9], [-4.03, 0.5, 18.8], [-11.76, 4.23, 18.9], [-6.56, 1.83, 18.96], [-6.92, -0.99, 18.93], [-9.18, 2.94, 18.95], [-9.56, 0.11, 18.99], [-6.44, 4.7, 18.82], [-2.95, 2.98, 0.44], [-5.92, 6.47, 21.52], [-0.24, 3.32, 21.33], [-2.13, 6.62, 21.39], [3.38, 3.36, 21.43], [-3.33, 9.15, 18.9], [1.61, 3.76, 18.8], [-6.12, 7.49, 18.9], [-0.92, 5.08, 18.96], [-1.29, 2.26, 18.93], [-3.55, 6.2, 18.95], [-3.92, 3.37, 18.99], [-0.8, 7.95, 18.82], [-7.97, 1.09, 20.92], [-9.78, 4.45, 20.94], [-4.09, 1.45, 21.07], [-5.64, 4.23, 21.1], [-5.9, -2.24, 20.91], [-8.7, 1.96, 0.83], [-3.13, -1.37, 0.68], [-5.03, 1.87, 0.8], [-6.89, 5.12, 0.7], [-6.68, -1.42, 0.64], [-2.33, 4.35, 20.92], [-4.14, 7.7, 20.94], [1.55, 4.7, 21.07], [0.0, 7.49, 21.1], [-0.26, 1.02, 20.91], [-3.06, 5.22, 0.83], [2.51, 1.88, 0.68], [0.61, 5.12, 0.8], [-1.25, 8.37, 0.7], [-1.04, 1.84, 0.64], [-7.01, -1.22, 2.84], [-8.87, 2.06, 3.09], [-3.24, -1.26, 2.96], [-5.16, 1.96, 3.06], [-7.0, 5.27, 2.99], [-5.18, -2.22, 6.12], [-7.08, 0.93, 6.11], [-8.98, 4.27, 6.1], [-3.3, 0.99, 6.16], [-5.17, 4.26, 6.1], [-10.96, 3.34, 9.36], [-5.35, 0.85, 9.59], [-7.21, 3.08, 8.94], [-1.64, -0.21, 9.4], [-9.03, -0.18, 9.4], [-13.18, 3.36, 11.84], [-2.5, 1.08, 11.83], [-10.2, 4.78, 11.88], [-4.94, 2.24, 12.14], [-5.29, -0.42, 12.02], [-7.65, 3.64, 11.77], [-7.92, 0.78, 11.81], [-10.6, 2.06, 11.84], [-11.72, 4.11, 14.23], [-6.84, -1.19, 14.25], [-8.85, 5.74, 14.15], [-9.38, 0.07, 14.23], [-3.92, 0.43, 14.29], [-6.31, 4.5, 14.18], [-6.59, 1.64, 14.28], [-9.13, 2.9, 14.19], [-10.34, 5.0, 16.53], [-5.44, -0.32, 16.56], [-13.18, 3.36, 16.54], [-8.02, 0.92, 16.58], [-2.57, 1.34, 16.56], [-10.58, 2.16, 16.54], [-5.18, 2.54, 16.58], [-7.77, 3.76, 16.52], [-1.37, 2.02, 2.89], [-3.21, 5.31, 3.11], [2.4, 1.96, 2.97], [0.46, 5.21, 3.07], [-1.37, 8.53, 2.99], [0.42, 0.98, 6.2], [-1.43, 4.14, 6.22], [-3.25, 7.49, 6.17], [2.44, 4.27, 5.99], [0.46, 7.5, 6.17], [-5.15, 6.51, 9.32], [0.25, 2.96, 8.59], [-1.3, 6.3, 9.3], [4.18, 3.22, 9.32], [-3.53, 3.14, 9.53], [-7.42, 6.5, 11.54], [2.99, 4.49, 11.77], [-4.59, 8.09, 11.86], [0.49, 5.79, 11.95], [0.35, 2.9, 11.75], [-2.07, 6.93, 11.92], [-2.23, 4.01, 11.83], [-4.89, 5.2, 11.83], [-6.1, 7.35, 14.11], [-1.11, 2.08, 14.17], [-3.29, 9.01, 14.21], [-3.68, 3.33, 14.3], [1.64, 3.71, 14.17], [-0.71, 7.8, 14.24], [-0.95, 4.94, 14.21], [-3.54, 6.17, 14.23], [-4.73, 8.24, 16.51], [0.2, 2.96, 16.5], [-7.51, 6.62, 16.5], [-2.37, 4.19, 16.6], [3.03, 4.58, 16.54], [-4.94, 5.4, 16.54], [0.44, 5.81, 16.56], [-2.16, 7.02, 16.55], [-5.07, -0.19, 2.18], [-6.97, 3.08, 2.24], [-1.35, -0.2, 2.17], [-8.99, -0.11, 2.56], [-10.73, 3.06, 2.22], [-7.02, 0.93, 3.83], [-8.89, 4.23, 3.81], [-3.25, 0.89, 3.82], [-5.16, 4.21, 3.83], [-5.14, -2.31, 3.78], [-3.3, -1.18, 5.28], [-5.19, 2.05, 5.34], [-7.07, 5.33, 5.32], [-7.0, -1.19, 5.19], [-8.95, 2.08, 5.36], [-5.2, -0.02, 6.94], [-7.08, 3.16, 6.74], [-1.47, -0.13, 6.96], [-8.96, -0.13, 6.9], [-10.83, 3.17, 6.92], [-9.03, 4.27, 8.4], [-3.34, 1.07, 8.43], [-5.24, 4.44, 8.32], [-5.27, -2.35, 8.33], [-7.25, 0.95, 8.34], [-3.84, -0.86, 9.83], [-6.81, -0.99, 9.93], [-9.02, 2.17, 9.82], [0.57, 3.05, 2.2], [-1.33, 6.34, 2.24], [4.29, 3.05, 2.17], [-3.33, 3.14, 2.57], [-5.08, 6.29, 2.22], [-1.38, 4.17, 3.89], [-3.22, 7.46, 3.84], [2.43, 4.15, 3.73], [0.47, 7.48, 3.86], [0.5, 0.92, 3.8], [2.41, 2.01, 5.27], [0.45, 5.35, 5.34], [-1.4, 8.59, 5.33], [-1.44, 2.0, 5.27], [-3.26, 5.32, 5.39], [0.61, 3.19, 6.49], [-1.4, 6.36, 6.94], [4.22, 3.15, 6.87], [-3.38, 3.15, 6.96], [-5.18, 6.47, 6.91], [-3.3, 7.54, 8.44], [2.33, 4.23, 8.25], [0.46, 7.5, 8.44], [0.35, 0.64, 8.54], [-1.66, 4.21, 8.46], [2.05, 2.24, 9.64], [0.46, 4.85, 9.68], [-1.41, 8.45, 9.82], [-1.38, 2.1, 9.83], [-3.27, 5.49, 9.89], [-5.68, 3.22, 10.23]]}, "notes_on_the_results": {"doubts": ["For S in place of Si, with one Si vacancy, at the interface: the host can rebuild around it into a structure that is 0.42 eV lower in r²SCAN, at the relaxations' settings. That was set aside, so its forms here are only metastable, and a route through rebuilt ones might have a lower top."]}, "run_times": ["search for forms and paths on the learned potential PET-MAD (183 atoms): 7,342 s on 16 vCPUs (AMD EPYC).", "r²SCAN relaxations of forms, paths and saddles in the DFT code, 10 runs (183 atoms): 41 to 248 s each on one H100.", "force constants on the learned potential PET-MAD, from which DFT's optimiser starts, 9 runs (183 atoms): 89 to 561 s each on 8 vCPUs (AMD EPYC, Intel Xeon).", "search for forms and paths on the learned potential PET-MAD, 7 runs (95 to 183 atoms): 4 to 662 s each on 8 vCPUs (AMD EPYC, Intel Xeon).", "r²SCAN single point, with a search for lower electronic states, in the DFT code, 6 runs (183 atoms): 81 to 105 s each on one H100.", "PBEsol stresses of the perfect crystal, for its lattice, in the DFT code (3 atoms): 6 s on 16 vCPUs (AMD EPYC).", "PBEsol single point, with a search for lower electronic states, in the DFT code, 3 runs (183 atoms): 32 to 39 s each on one H100.", "RPBE stresses of the perfect crystal, for its lattice, in the DFT code (3 atoms): 6 s on 16 vCPUs (AMD EPYC).", "RPBE single point, with a search for lower electronic states, in the DFT code, 3 runs (183 atoms): 34 to 40 s each on one H100.", "r²SCAN single point, with a search for lower electronic states, in the DFT code (184 atoms): 60 s on one H200.", "PBEsol single point, with a search for lower electronic states, in the DFT code (184 atoms): 40 s on one H200.", "RPBE single point, with a search for lower electronic states, in the DFT code (184 atoms): 38 s on one H200.", "r²SCAN relaxations of forms, paths and saddles in the DFT code, 4 runs (95 atoms): 262 to 724 s each on 8 vCPUs (AMD EPYC, Intel Xeon).", "r²SCAN single point, with a search for lower electronic states, in the DFT code, 4 runs (95 to 96 atoms): 340 to 771 s each on 8 vCPUs (AMD EPYC, AMD EPYC 9755, Intel Xeon).", "PBEsol single point, with a search for lower electronic states, in the DFT code, 4 runs (95 to 96 atoms): 149 to 298 s each on 8 vCPUs (AMD EPYC, Intel Xeon).", "RPBE single point, with a search for lower electronic states, in the DFT code, 4 runs (95 to 96 atoms): 137 to 380 s each on 8 vCPUs (AMD EPYC, Intel Xeon)."]}